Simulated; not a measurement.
{"step": "CH3CHCH2* → CH3CHCH* + H*", "face": "Rh(211)", "about": "Part of a network of reactions for the thermal atomic layer deposition of Rh on itself. The slab was cut from the crystal at rev-vdW-DF2's lattice (a = 3.811 Å), and is 8.4 Å thick, with its lowest 50% of atoms held. It has (111) terraces three atoms wide, between (100) steps. In rev-vdW-DF2's tests of this slab with Cl, CO and an adatom, a finer k-mesh than the energies' moved an energy of adsorption by up to 0.02 eV (1.3%), a wider cell (where the site was the same) by 0.006 eV (0.4%), and more held layers by 0.03 eV (1.7%), where the percentages are of those energies' mean size. The clean slab has no moment in rev-vdW-DF2, but r²SCAN+rVV10 has a magnetic state that is 2 meV an atom lower, which isn't used.", "method": "Plane-wave PAW DFT in our DFT code. rev-vdW-DF2 made the structures and vibrations, from starts that learned potentials proposed, and r²SCAN+rVV10, optB88-vdW and RPBE are single points on those structures. optB88-vdW is close kin to rev-vdW-DF2, so their agreement shows little, and RPBE has no dispersion, so it binds large fragments too weakly. A star marks what is adsorbed. Each fragment is alone in its cell on a clean face, where a film that grows is crowded and rough. Energies are electronic, with no zero-point energy unless they say so. The slab is Rh72, with its lowest 36 atoms held, in a cell of 1.07 nm² by 25 Å, with a dipole correction. Its k-mesh is 2×2 shifted for structures and 3×3 for energies, which are extrapolated from a Gaussian smearing of 0.2 eV. Each energy had a search for lower electronic states. rev-vdW-DF2's also tested for a magnet, and the other methods have spin only where it found one. Wavenumbers are with the slab held still, so by the reduced mass the stretch of a bond to one of its atoms is too low, by up to about half where that atom is much the lighter. Reactants and products are each at their lowest found, and apart, from runs that aren't among those timed here. Free molecules and solids were relaxed in rev-vdW-DF2 too, in cells and meshes of their own, and each method has one cutoff for them and the slab. Atoms count as bonded within 1.22 times the sum of their covalent radii plus 0.1 Å, and hollows of different stacking aren't told apart.", "search": "The learned potential PET-MAD began 18 scans and 40 guesses with the bonds half made, and refined the lowest, which it also tried at 24 other places. Another learned potential climbed from 32 copies of the lowest tops. DFT tried 3 of the lowest paths, and a lower one may exist. Moves between sites and conformers are taken to be faster than the step. One calculator jumped between all these structures, which is the likely cause of any warning on its trajectory's energy.", "known_errors": ["Against 15 barriers of small molecules on Ru, Rh, Ir and NiAl, derived from measurements (three are those of functionals that match molecular beams, one of them RPBE), the mean absolute error was 0.41 eV (46% of the mean size) in rev-vdW-DF2, 0.50 (55%) in r²SCAN+rVV10, 0.35 (39%) in optB88-vdW and 0.16 (18%) in RPBE. On average rev-vdW-DF2 put the 7 from the gas 0.56 eV (77%) too low, the 5 splittings on the surface 0.29 eV (31%) too low and the 3 recombinations 0.28 eV (22%) too high. In rev-vdW-DF2, 29 differences between them of over 0.2 eV (0.87 on average) were 58% off, and 86% had the right sign. So rev-vdW-DF2 missed our pass mark (0.2 eV and 25%, with differences under 50% off and 85% right in sign). RPBE met it. Trends between faces are barely tested. No measured case had a halogen, a precursor or a large ligand, or was on Mo or a silicide.", "A random 162 steps were searched again on PET-MAD alone, about three times as hard and from another seed. In rev-vdW-DF2 its top was over 0.1 eV lower (about 14% of a typical barrier) in 24, and that much higher in 11. Only 10 of the lower ones were converged saddles that lead to the products, and those were at most 0.5 eV lower.", "As a test of the program alone, VASP made r²SCAN+rVV10 single points on the same structures for 1099 steps of smaller fragments without spin. Its barriers differed from our DFT code's by a mean 0.004 eV (0.6% of their mean size), and by at most 0.03."], "outcome": "The top is a saddle that was converged on DFT's forces, with a negative curvature along its mode. DFT relaxations from its two sides gave the structures before and after it. Those could stop at 0.05 eV/Å, so either may be a shelf and no true minimum.", "top_above_the_reactants_eV": {"rev-vdW-DF2": 0.45, "r²SCAN+rVV10": 0.47, "optB88-vdW": 0.49, "RPBE": 0.4, "range": "0.09 eV, 20% of their mean size (0.04 eV without RPBE)"}, "top_above_the_free_molecule_eV": {"rev-vdW-DF2": -1.23, "r²SCAN+rVV10": -1.49, "optB88-vdW": -1.15, "RPBE": -0.37, "range": "1.12 eV, 106% of their mean size (0.34 eV without RPBE)", "signs": "agree"}, "reaction_energy_eV": {"rev-vdW-DF2": -0.02, "r²SCAN+rVV10": -0.03, "optB88-vdW": 0.01, "RPBE": -0.06, "range": "0.07 eV, of values near zero (0.04 eV without RPBE)", "signs": "too near zero to tell"}, "rates": {"about": "By transition-state theory, at kT/h over the highest in free energy of the top and the two sides, with no tunnelling, diffusion or count of equivalent paths. Where two fragments meet, a constant is per site, and is to be multiplied by both coverages. The adsorbate's atoms vibrate harmonically on a rigid slab, with imaginary modes and those under 50 cm⁻¹ raised to that, which understates the entropy of what is loosely bound.", "°C": [200, 300, 400], "forward": {"rev-vdW-DF2_zero_point_change_to_the_top_eV": -0.13, "rev-vdW-DF2_prefactor_over_the_top_at_300_°C_per_s": "6.6e+12", "log10_rate_constant_per_s": {"rev-vdW-DF2": [9.3, 10.0, 10.5], "r²SCAN+rVV10": [9.1, 9.8, 10.3], "optB88-vdW": [8.9, 9.6, 10.1], "RPBE": [9.8, 10.4, 10.8], "range": [0.9, 0.8, 0.7], "range_without_RPBE": [0.4, 0.4, 0.4]}}, "backward": {"rev-vdW-DF2_zero_point_change_to_the_top_eV": 0.0, "rev-vdW-DF2_prefactor_over_the_top_at_300_°C_per_s": "6.0e+12", "log10_rate_constant_per_s": {"rev-vdW-DF2": [7.8, 8.7, 9.4], "r²SCAN+rVV10": [7.4, 8.4, 9.1], "optB88-vdW": [7.7, 8.6, 9.2], "RPBE": [7.8, 8.7, 9.3], "range": [0.4, 0.3, 0.3], "range_without_RPBE": [0.4, 0.3, 0.3]}}, "from_the_gas": {"about": "Of an ideal gas that is trapped at every collision, and then either leaves or takes this step, on 15 sites a nm².", "collisions_per_site_and_s_at_10_Pa": [12000.0, 11000.0, 10000.0], "log10_chance_per_collision": {"rev-vdW-DF2": [0.0, 0.0, 0.0], "r²SCAN+rVV10": [0.0, 0.0, 0.0], "optB88-vdW": [0.0, 0.0, 0.0], "RPBE": [-0.1, -0.5, -0.8], "range": [0.1, 0.5, 0.8], "range_without_RPBE": [0.0, 0.0, 0.0]}}}, "in_rev-vdW-DF2": {"apart": {"CH3CHCH2*": "C to 2 Rh; C to 1 Rh", "CH3CHCH*": "C to 2 Rh; C to 1 Rh", "H*": "H to 2 Rh"}, "along_the_path": {"before": {"eV_against_the_top_on_the_structures_mesh": -0.44, "parting_C1–H2_Å": 1.13, "bonded": "C to 2 Rh; C to 1 Rh"}, "top": {"eV_against_the_top_on_the_structures_mesh": 0.0, "parting_C1–H2_Å": 1.66, "bonded": "C to 2 Rh; H to 1 Rh; C to 1 Rh"}, "after": {"eV_against_the_top_on_the_structures_mesh": -0.48, "parting_C1–H2_Å": 2.75, "bonded": "C to 2 Rh; H to 2 Rh; C to 1 Rh"}}, "at_the_top": {"bonds_to_the_slab_Å": {"C1–Rh(s)": [2.04, 2.14], "H2–Rh(s)": [1.61], "C4–Rh(s)": [2.17]}, "own_bonds_Å": {"C1–H3": 1.1, "C1–C4": 1.42, "C4–H5": 1.1, "C4–C6": 1.5, "C6–H7": 1.1, "C6–H8": 1.1, "C6–H9": 1.1}, "bader_charge_e": -0.13, "bader_charges_e": {"C1": -0.22, "H2": -0.01, "H3": 0.05, "C4": -0.07, "H5": 0.05, "C6": 0.03, "H7": 0.01, "H8": 0.01, "H9": 0.01}, "work_function_eV": {"clean": 5.15, "with_it": 4.69}, "d_band_centre_of_the_bonded_atoms_when_clean_eV": -1.6, "largest_move_of_a_slab_atom_Å": 0.12, "wavenumbers_cm-1": "760i 47 123 166 204 247 341 374 436 613 802 874 909 1001 1033 1155 1201 1350 1373 1423 1439 1871 2910 2975 3000 3006 3020", "structure_Å": "C1 0.00 0.00 1.65; H2 -0.92 1.38 1.66; H3 -0.58 -0.72 2.24; C4 1.36 0.21 1.97; H5 1.82 1.17 1.69; C6 2.06 -0.55 3.06; H7 3.13 -0.69 2.83; H8 1.61 -1.53 3.23; H9 2.01 0.02 4.01; Rh(s) -0.97 0.93 0.11; Rh(s) 1.18 -0.81 0.06"}}, "notes": ["No barrier was sought between the gas and its adsorbed state."], "run_times": ["a search for a fragment's poses with the learned potential PET-MAD (81 atoms): 512 s on 16 vCPUs (Intel Xeon).", "a search for a step's saddles with the learned potential PET-MAD (81 atoms): 789 s on 16 vCPUs (Intel Xeon).", "rev-vdW-DF2 search for a saddle and its ends in our DFT code, with the learned potential PET-MAD choosing the steps (81 atoms): 2,532 s on 16 vCPUs (Intel Xeon).", "rev-vdW-DF2 relaxation of a slab in our DFT code (72 atoms): 34 s on 16 vCPUs (AMD EPYC).", "rev-vdW-DF2 single point on a slab in our DFT code, with a search for lower electronic states, 3 runs (72 to 81 atoms): 25 to 450 s each on 16 vCPUs (AMD EPYC).", "r²SCAN+rVV10 single point on a slab in our DFT code, with a search for lower electronic states, 2 runs (72 to 81 atoms): 122 to 150 s each on 16 vCPUs (AMD EPYC).", "optB88-vdW single point on a slab in our DFT code, with a search for lower electronic states, 2 runs (72 to 81 atoms): 38 to 198 s each on 16 vCPUs (AMD EPYC, Intel Xeon).", "RPBE single point on a slab in our DFT code, with a search for lower electronic states, 2 runs (72 to 81 atoms): 29 to 42 s each on 16 vCPUs (AMD EPYC).", "searches for saddles and their ends with a learned potential, and not DFT (81 atoms): 17 s on one shared H100.", "rev-vdW-DF2 force constants of an adsorbate by finite differences in our DFT code, 2 runs (81 atoms): 490 to 615 s each on 16 vCPUs (AMD EPYC, Intel Xeon)."]}